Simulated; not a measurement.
{"formula": "V3Mn2Al2", "space_group": "R-3m", "property": "electric field gradients and quadrupole couplings", "method": {"name": "r²SCAN", "program": "dft", "known_error": "In our tests on 74 crystals, none a known magnet or with a U, 83 quadrupole couplings lay typically 10% from the measured ones, but small ones can be far off, and in four salts with nearly degenerate d orbitals Fe's Mössbauer splittings were mostly 1.6 to 3 times too large."}, "notes": ["The gradients are for atoms at rest. Vzz is the tensor's principal value of largest size. A coupling is the size of eQVzz/h, for the isotope's tabulated quadrupole moment Q (Stone, IAEA, INDC(NDS)-0833, 2021). A site's number counts its element's sites in the structure's order.", "The gradients are those of the magnetic state, whose order, uneven filling of the orbitals or slight distortion can give a site a gradient or an asymmetry that the structure's symmetry forbids. Where it makes a site's atoms differ, the largest is given. An NQR line leaves out the hyperfine field of that order, which would split it.", "The remaining notes are on the crystal's structure and ground state.", "r²SCAN can give a metal moments that are too large, or that the real one lacks, and can choose the wrong order.", "r²SCAN's large moments on V made several metals' volumes over 5% too large in our tests."], "caution": "Some of these results are doubtful; see the notes after them.", "structure": {"cell": {"a": 4.261, "c": 18.21}, "sites": [["V", "3a", 0, 0, 0], ["V", "6c", 0, 0, 0.1487], ["Mn", "6c", 0, 0, 0.2856], ["Al", "6c", 0, 0, 0.4269]], "relaxed_in": "r²SCAN", "starting_structure": "a calculated one from the Alexandria database"}, "values": {"sites": {"V1": {"Vzz_1e21_V_per_m2": 0.79, "asymmetry": 0.0, "isotope": "51V", "quadrupole_coupling_size_MHz": 0.987, "highest_NQR_line_MHz": 0.212}, "V2": {"Vzz_1e21_V_per_m2": -0.72, "asymmetry": 0.0, "isotope": "51V", "quadrupole_coupling_size_MHz": 0.91, "highest_NQR_line_MHz": 0.195}, "Mn": {"Vzz_1e21_V_per_m2": -2.12, "asymmetry": 0.0, "isotope": "55Mn", "quadrupole_coupling_size_MHz": 16.9, "highest_NQR_line_MHz": 5.07}, "Al": {"Vzz_1e21_V_per_m2": 0.74, "asymmetry": 0.0, "Vzz_axis": "along c (along its bonds to Al and Mn)", "isotope": "27Al", "quadrupole_coupling_size_MHz": 2.63, "highest_NQR_line_MHz": 0.788}}}, "ground_state": {"method": "r²SCAN", "program": "dft", "energy_above_hull_meV_per_atom": 11, "magnetic_order": "antiferromagnetic"}, "notes_on_the_results": {"notes": ["By Löwdin's projections, Al's p orbital along the axis of Vzz holds 0.88 electrons, and the two across it 0.96 each on average. These counts move charge from anions to cations, so they compare only between sites with like neighbours, and to about 0.03 electron. In our tests an imbalance of under 0.2 electron followed the gradient poorly.", "At V1, V2 and Mn, a coarser mesh of k-points may change the gradient by up to a quarter, or by 0.04 × 10²¹ V/m² where it is small."]}, "run_times": {"this_property": ["r²SCAN single point with electric field gradients, 2 runs (14 atoms, spin-polarised): 23 s (1,024 k-points) and 25 s (578 k-points) on 16 vCPUs.", "r²SCAN single point (14 atoms, 578 k-points, spin-polarised): 24 s on 16 vCPUs (AMD EPYC).", "Together these used 19 vCPU-minutes."]}}